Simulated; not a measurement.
{"formula": "Rb2NiAs2", "space_group": "Cmcm", "property": "band gap", "method": {"name": "HSE06, without phonons or spin–orbit coupling, but for the values that name the coupling", "program": "dft", "known_error": "In our tests on eight compounds of Cr, Fe, Co or Ni without moments, HSE06's gap was always wider than the measured one, by 0.5 to 2.3 eV, about as much as it lay above plain r²SCAN's."}, "notes": ["HSE06's band edges were sought on its k-mesh, at points where the ground state's bands lie at or near their edges, and where its own levels pointed to a narrower gap. So a place that symmetry doesn't fix is usually taken from those bands, and is only rough.", "Coordinates of k are in the reciprocal axes of the conventional cell."], "structure": {"cell": {"a": 6.802, "b": 14.059, "c": 5.885}, "sites": [["Rb", "4c", 0, 0.2085, 0.25], ["Rb", "4c", 0, 0.5952, 0.25], ["Ni", "4a", 0, 0, 0], ["As", "8g", 0.1776, 0.9031, 0.25]], "relaxed_in": "r²SCAN+rVV10", "starting_structure": "a calculated one from the Materials Project"}, "values": {"band_gap_eV": 1.56, "gap_type": "indirect", "valence_top_at": "Γ", "conduction_bottom_at": "near k = (0.5, 0, 0)", "least_direct_gap_eV": 1.6, "least_direct_gap_at": "near k = (0.5, 0, 0)", "band_gap_with_spin_orbit_eV": 1.56}, "ground_state": {"method": "r²SCAN+rVV10", "program": "dft", "energy_above_hull_meV_per_atom": 0, "band_gap_eV": 0.45, "magnetic_order": "none"}, "notes_on_the_results": {"notes": ["Spin–orbit coupling doesn't change the gap in r²SCAN on this structure, and so is taken not to change HSE06's."]}, "run_times": {"this_property": ["HSE06 single point with band energies (10 atoms, 48 k-points, bands at 5 k-points): 34 s on 16 vCPUs (Intel Xeon).", "r²SCAN single point, 2 runs (10 atoms): 9 s (36 k-points) and 21 s (160 k-points) on 4 vCPUs (Intel Xeon).", "r²SCAN single point with band energies (10 atoms, 96 k-points, bands at 97 k-points): 14 s on 16 vCPUs (Intel Xeon).", "r²SCAN single point with band energies, 2 runs (10 atoms, 96 k-points): 28 s (bands at 26 k-points) and 28 s (bands at 15 k-points) on 4 vCPUs (Intel Xeon).", "r²SCAN+SOC single point with band energies (10 atoms, 48 k-points, with a search for the band edges over many further k-points): 23 s on 16 vCPUs (Intel Xeon).", "Together these used 25 vCPU-minutes.", "Of these, the runs added for a study of the band edges with spin–orbit coupling (methods run: r²SCAN, r²SCAN+SOC) used 16 vCPU-minutes.", "A calculation may also rest on runs that weren't added for it."]}}